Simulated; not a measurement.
{"material": "PdTe₂ on GaN(10-10)", "family": "contacts to nitride semiconductors", "design": {"semiconductor": "GaN", "face": "(10-10)", "contact": "PdTe2"}, "name": "PdTe₂ on GaN(10-10)", "semiconductor": "GaN", "semiconductor_face": "(10-10)", "contact": "PdTe2", "contact_structure": "relaxed from COD 2004955", "contact_space_group": "P-3m1", "spin": "none, so any magnetic order is left out", "terminating_element": null, "segregated_element": null, "method": "Periodic cells of alternating semiconductor and contact, each with two interfaces and its own orientation of the contact, which takes the strain. The learned potential PET-MAD chose each cell's endings and arrangement. Our DFT code then relaxed all but the semiconductor's middle in r²SCAN (PAW, 480 eV). A barrier joins r²SCAN's Fermi level to the bulk's HSE06 band edges through the electrostatic potential in that middle, with spin–orbit coupling in the valence edge. It and the interface energy are means of the cell's two interfaces. The interface energy is against the bulk semiconductor and the strained contact, whose strain energy is the learned potential's, at the chemical potentials given, which are in the middle of any range that is left free, and against the pure element for any added atoms. That with no reservoir has each cell at the potentials that favour it least, of those that the two crystals allow. A relaxation has settled once its forces are under 0.12 eV/Å and the next step promises under 0.03 eV, or once they are under 0.35 eV/Å and two steps have gained under 0.03 eV.", "check_against_measurements": {"summary": "This method failed its comparison with measurements on such contacts. Against published electron barriers of 13 contacts on GaN and AlN, it was 1.16 eV off (root mean square), though studies of n-type and p-type layers differ by more than that among themselves. Within one study, the difference between two contacts was 1.00 eV off, which is worse than the 0.42 eV of predicting none. AlGaN₂, BN, most compounds and interface energies are unchecked. That comparison came before the search was made to favour stoichiometric faces, and a rerun of most of its cases was still worse than predicting none. The calculated gaps of GaN and AlN are 3.15 and 5.61 eV, against a measured 3.43 (Liu et al., MRS Proceedings) and 6.02 (Physical Review B 82, 075208, 2010). So these values are this method's, and aren't known to be a real contact's.", "properties": {}}, "notes": ["with one cell, the barrier is that of the arrangement found, and another search could give a different one", "every interface is clean and at 0 K; the search lets the outer 3 to 4 Å of each crystal mix, which for a reactive metal can take up most or all of the contact, as that may be only 11 Å thick", "the search is short and can miss the lowest arrangement, and the barriers have no image lowering or band bending", "the k-mesh is shifted to leave out the zone's centre, so states at a band's very edge aren't sampled; a negative barrier means that the Fermi level lies in the band, and its size is rough", "VASP supplied the band edges' small steps from the k-mesh to the true extrema, and the spin–orbit shift", "in choosing the cells, any more or less N than a stoichiometric face has was priced at whichever end of the semiconductor's range of chemical potentials favours it least"], "electron_barrier_eV": 1.15, "hole_barrier_eV": 2.0, "hse06_band_gap_eV": 3.15, "interface_energy_J_per_m2": 1.45, "interface_energy_with_no_reservoir_J_per_m2": 1.64, "values_are": "means over the cells", "cells_without_a_result": 0, "barrier_standard_error_eV": 0.27, "barrier_standard_error_is": "from the 0.27 eV by which such a contact's cells usually scatter", "chemical_potentials_against_the_elements_eV": {"Ga": -0.65, "N": -0.65, "Pd": -0.51, "Te": -0.25}, "cells": [{"contact_face": "(10-10)", "contact_strains_percent": [4.4, -0.8], "area_angstrom2": 66.2, "formula": "Ga66N64Pd10Te21", "electron_barrier_eV": 1.15, "hole_barrier_eV": 2.0, "interface_energy_J_per_m2": 1.45, "rough_electron_barriers_at_the_semiconductors_upper_and_lower_faces_from_the_field_in_its_middle_eV": [1.09, 1.2], "k_mesh": [6, 2, 1], "largest_force_eV_per_angstrom": 0.076, "relaxation_settled": true, "thickest_mixed_layer_angstrom": 0.0, "contact_atoms": 31, "contact_atoms_over_3.6_angstrom_from_the_semiconductors": 20, "structure_from_the_learned_potential": {"lattice_angstrom": [[0.0, 5.194, 0.0], [-12.754, 0.0, 0.0], [-5.172, -1.381, 35.499]], "species": ["Te", "Te", "Te", "Pd", "Pd", "Pd", "Te", "Te", "Te", "Ga", "Ga", "N", "N", "N", "Ga", "Ga", "Ga", "N", "Ga", "Ga", "Ga", "N", "N", "Ga", "N", "Ga", "N", "N", "N", "Ga", "Ga", "N", "N", "Ga", "Ga", "N", "Ga", "N", "N", "N", "Ga", "Ga", "Ga", "Ga", "N", "Ga", "N", "Ga", "N", "Ga", "N", "Ga", "N", "Ga", "N", "Ga", "N", "Ga", "N", "Ga", "N", "Ga", "N", "Ga", "N", "Ga", "N", "Ga", "N", "Ga", "N", "Ga", "N", "Ga", "N", "Ga", "N", "Ga", "N", "Ga", "N", "Ga", "N", "Ga", "N", "Ga", "N", "Ga", "N", "Ga", "N", "Ga", "N", "Ga", "N", "Ga", "N", "Ga", "N", "Ga", "N", "Ga", "N", "Ga", "N", "Ga", "N", "Ga", "Ga", "Ga", "N", "Ga", "N", "N", "N", "N", "N", "Ga", "Ga", "N", "N", "Ga", "Ga", "Ga", "N", "Ga", "N", "N", "N", "Ga", "Ga", "Ga", "N", "Ga", "Ga", "N", "N", "N", "Ga", "Pd", "Te", "Te", "Te", "Te", "Te", "Te", "Pd", "Pd", "Pd", "Te", "Te", "Te", "Te", "Te", "Te", "Pd", "Pd", "Pd", "Te", "Te", "Te"], "cartesian_positions_angstrom": [[-3.591, 3.304, -15.023], [-12.374, 3.392, -15.021], [-8.066, 3.337, -14.911], [-1.664, 4.711, -13.847], [-5.94, 4.511, -13.788], [-10.232, 4.528, -13.777], [-8.381, 0.916, -12.545], [-3.995, 0.67, -12.568], [-12.216, 0.642, -12.527], [-10.503, 2.801, -12.008], [-5.347, 2.982, -11.992], [-11.09, 3.218, -10.163], [-4.827, 3.247, -10.134], [-1.588, 3.24, -10.11], [-8.0, 5.122, -10.078], [-11.196, 5.147, -10.05], [-4.759, 5.184, -10.043], [-7.968, 3.248, -10.054], [-1.589, 5.053, -9.85], [-0.003, 2.594, -9.284], [-3.167, 2.604, -9.274], [-6.376, 0.647, -9.232], [-9.604, 0.636, -9.197], [-6.426, 2.604, -9.187], [-3.179, 0.654, -9.167], [-9.511, 2.592, -9.181], [-0.004, 0.646, -9.154], [-12.735, 3.227, -7.394], [-3.201, 3.23, -7.388], [-6.38, 5.183, -7.355], [-9.575, 5.178, -7.338], [-6.368, 3.232, -7.341], [-9.575, 3.228, -7.336], [-3.198, 5.182, -7.304], [-12.744, 5.178, -7.297], [-7.973, 0.639, -6.452], [-1.591, 2.602, -6.468], [-4.793, 0.64, -6.436], [-1.596, 0.639, -6.431], [-11.156, 0.638, -6.421], [-4.776, 2.598, -6.438], [-11.165, 2.593, -6.434], [-7.97, 2.6, -6.432], [-4.785, -0.002, -4.59], [-4.78, 3.236, -4.599], [-1.594, -0.003, -4.587], [-1.594, 3.234, -4.616], [-11.158, -0.005, -4.583], [-11.162, 3.235, -4.597], [-7.97, 0.0, -4.598], [-7.971, 3.237, -4.598], [-6.377, 2.599, -3.682], [-6.377, 0.642, -3.682], [-3.188, 2.599, -3.682], [-3.188, 0.642, -3.682], [0.0, 2.599, -3.682], [0.0, 0.642, -3.682], [-9.565, 2.599, -3.682], [-9.565, 0.642, -3.682], [-3.188, 0.002, -1.841], [-3.188, 3.239, -1.841], [0.0, 0.002, -1.841], [0.0, 3.239, -1.841], [-9.565, 0.002, -1.841], [-9.565, 3.239, -1.841], [-6.377, 0.002, -1.841], [-6.377, 3.239, -1.841], [-4.783, 2.599, -0.92], [-4.783, 0.642, -0.92], [-1.594, 2.599, -0.92], [-1.594, 0.642, -0.92], [-11.16, 2.599, -0.92], [-11.16, 0.642, -0.92], [-7.971, 2.599, -0.92], [-7.971, 0.642, -0.92], [-1.594, 0.002, 0.92], [-1.594, 3.239, 0.92], [-11.16, 0.002, 0.92], [-11.16, 3.239, 0.92], [-7.971, 0.002, 0.92], [-7.971, 3.239, 0.92], [-4.783, 0.002, 0.92], [-4.783, 3.239, 0.92], [-3.188, 2.599, 1.841], [-3.188, 0.642, 1.841], [0.0, 2.599, 1.841], [0.0, 0.642, 1.841], [-9.565, 2.599, 1.841], [-9.565, 0.642, 1.841], [-6.377, 2.599, 1.841], [-6.377, 0.642, 1.841], [0.0, 0.002, 3.682], [0.0, 3.239, 3.682], [-9.565, 0.002, 3.682], [-9.565, 3.239, 3.682], [-6.377, 0.002, 3.682], [-6.377, 3.239, 3.682], [-3.188, 0.002, 3.682], [-3.188, 3.239, 3.682], [-1.589, 2.598, 4.592], [-1.591, 0.642, 4.601], [-11.159, 2.602, 4.609], [-11.16, 0.641, 4.621], [-7.975, 2.598, 4.592], [-7.975, 0.642, 4.601], [-4.782, 2.597, 4.577], [-4.783, 0.645, 4.585], [-4.782, 5.195, 6.407], [-1.579, 5.196, 6.434], [-7.985, 5.196, 6.434], [-4.782, 3.242, 6.412], [-11.159, 5.201, 6.465], [-7.987, 3.241, 6.437], [-1.577, 3.24, 6.438], [-11.159, 3.241, 6.468], [-6.378, 0.647, 7.316], [-3.187, 0.646, 7.318], [-6.377, 2.596, 7.303], [-3.185, 2.596, 7.304], [-9.56, 0.64, 7.399], [-0.005, 0.64, 7.4], [-9.564, 2.597, 7.374], [-12.753, 2.597, 7.376], [-6.342, 5.224, 9.149], [-6.371, 3.252, 9.135], [-3.22, 5.222, 9.151], [-3.192, 3.251, 9.137], [-9.553, 3.243, 9.24], [-0.011, 3.241, 9.243], [-9.557, 5.215, 9.256], [-0.008, 5.214, 9.257], [-4.781, 2.603, 10.045], [-4.782, 0.682, 10.076], [-7.931, 2.622, 10.118], [-1.632, 2.619, 10.12], [-7.922, 0.667, 10.135], [-1.641, 0.663, 10.14], [-11.16, 0.68, 10.153], [-11.158, 2.625, 10.193], [-4.78, 4.503, 11.783], [-7.496, 4.588, 12.004], [-2.066, 4.578, 12.013], [-11.155, 4.519, 12.137], [-4.776, 2.406, 13.384], [-0.49, 1.972, 13.778], [-9.066, 1.98, 13.762], [-6.954, 3.363, 14.685], [-11.158, 3.331, 14.763], [-2.602, 3.348, 14.718], [-4.782, 4.62, 15.772], [-9.041, 4.709, 15.77], [-0.539, 4.739, 15.779], [-6.874, 1.95, 17.171], [-11.135, 2.0, 17.199], [-2.586, 1.907, 17.161], [-8.999, 3.354, 18.213], [-0.521, 3.315, 18.225], [-4.759, 3.345, 18.161], [-6.941, 4.836, 19.287], [-11.169, 4.602, 19.383], [-2.656, 4.69, 19.274]]}, "structure_relaxed_in_r2scan": {"lattice_angstrom": [[0.0, 5.194, 0.0], [-12.754, 0.0, 0.0], [-5.164, -1.4, 35.483]], "species": ["Te", "Te", "Te", "Pd", "Pd", "Pd", "Te", "Te", "Te", "Ga", "Ga", "N", "N", "N", "Ga", "Ga", "Ga", "N", "Ga", "Ga", "Ga", "N", "N", "Ga", "N", "Ga", "N", "N", "N", "Ga", "Ga", "N", "N", "Ga", "Ga", "N", "Ga", "N", "N", "N", "Ga", "Ga", "Ga", "Ga", "N", "Ga", "N", "Ga", "N", "Ga", "N", "Ga", "N", "Ga", "N", "Ga", "N", "Ga", "N", "Ga", "N", "Ga", "N", "Ga", "N", "Ga", "N", "Ga", "N", "Ga", "N", "Ga", "N", "Ga", "N", "Ga", "N", "Ga", "N", "Ga", "N", "Ga", "N", "Ga", "N", "Ga", "N", "Ga", "N", "Ga", "N", "Ga", "N", "Ga", "N", "Ga", "N", "Ga", "N", "Ga", "N", "Ga", "N", "Ga", "N", "Ga", "N", "Ga", "Ga", "Ga", "N", "Ga", "N", "N", "N", "N", "N", "Ga", "Ga", "N", "N", "Ga", "Ga", "Ga", "N", "Ga", "N", "N", "N", "Ga", "Ga", "Ga", "N", "Ga", "Ga", "N", "N", "N", "Ga", "Pd", "Te", "Te", "Te", "Te", "Te", "Te", "Pd", "Pd", "Pd", "Te", "Te", "Te", "Te", "Te", "Te", "Pd", "Pd", "Pd", "Te", "Te", "Te"], "cartesian_positions_angstrom": [[-3.557, 3.342, -14.983], [-12.344, 3.444, -15.013], [-8.056, 3.36, -14.92], [-1.636, 4.743, -13.784], [-5.987, 4.579, -13.778], [-10.187, 4.569, -13.781], [-8.299, 0.874, -12.551], [-4.012, 0.702, -12.567], [-12.159, 0.686, -12.562], [-10.46, 2.835, -12.003], [-5.39, 3.004, -11.993], [-11.088, 3.233, -10.161], [-4.832, 3.258, -10.127], [-1.59, 3.246, -10.089], [-7.996, 5.12, -10.077], [-11.202, 5.156, -10.061], [-4.752, 5.187, -10.044], [-7.97, 3.248, -10.036], [-1.592, 5.061, -9.868], [-0.0, 2.603, -9.281], [-3.174, 2.611, -9.269], [-6.371, 0.652, -9.227], [-9.607, 0.642, -9.202], [-6.425, 2.606, -9.181], [-3.177, 0.66, -9.16], [-9.516, 2.596, -9.174], [-0.006, 0.652, -9.157], [-12.733, 3.23, -7.385], [-3.203, 3.234, -7.377], [-6.379, 5.184, -7.36], [-9.576, 5.18, -7.348], [-6.368, 3.235, -7.33], [-9.574, 3.232, -7.326], [-3.196, 5.184, -7.307], [-12.745, 5.182, -7.306], [-7.973, 0.64, -6.453], [-1.591, 2.602, -6.468], [-4.792, 0.641, -6.434], [-1.594, 0.641, -6.427], [-11.157, 0.639, -6.421], [-4.777, 2.598, -6.434], [-11.165, 2.594, -6.431], [-7.971, 2.6, -6.43], [-4.786, -0.002, -4.591], [-4.78, 3.238, -4.593], [-1.594, -0.002, -4.588], [-1.594, 3.236, -4.614], [-11.158, -0.004, -4.586], [-11.162, 3.237, -4.592], [-7.971, 0.001, -4.602], [-7.971, 3.239, -4.593], [-6.377, 2.599, -3.682], [-6.377, 0.642, -3.682], [-3.188, 2.599, -3.682], [-3.188, 0.642, -3.682], [0.0, 2.599, -3.682], [0.0, 0.642, -3.682], [-9.565, 2.599, -3.682], [-9.565, 0.642, -3.682], [-3.188, 0.002, -1.841], [-3.188, 3.239, -1.841], [0.0, 0.002, -1.841], [0.0, 3.239, -1.841], [-9.565, 0.002, -1.841], [-9.565, 3.239, -1.841], [-6.377, 0.002, -1.841], [-6.377, 3.239, -1.841], [-4.783, 2.599, -0.92], [-4.783, 0.642, -0.92], [-1.594, 2.599, -0.92], [-1.594, 0.642, -0.92], [-11.16, 2.599, -0.92], [-11.16, 0.642, -0.92], [-7.971, 2.599, -0.92], [-7.971, 0.642, -0.92], [-1.594, 0.002, 0.92], [-1.594, 3.239, 0.92], [-11.16, 0.002, 0.92], [-11.16, 3.239, 0.92], [-7.971, 0.002, 0.92], [-7.971, 3.239, 0.92], [-4.783, 0.002, 0.92], [-4.783, 3.239, 0.92], [-3.188, 2.599, 1.841], [-3.188, 0.642, 1.841], [0.0, 2.599, 1.841], [0.0, 0.642, 1.841], [-9.565, 2.599, 1.841], [-9.565, 0.642, 1.841], [-6.377, 2.599, 1.841], [-6.377, 0.642, 1.841], [0.0, 0.002, 3.682], [0.0, 3.239, 3.682], [-9.565, 0.002, 3.682], [-9.565, 3.239, 3.682], [-6.377, 0.002, 3.682], [-6.377, 3.239, 3.682], [-3.188, 0.002, 3.682], [-3.188, 3.239, 3.682], [-1.59, 2.597, 4.593], [-1.591, 0.642, 4.597], [-11.16, 2.601, 4.611], [-11.16, 0.64, 4.62], [-7.976, 2.598, 4.594], [-7.975, 0.642, 4.598], [-4.783, 2.596, 4.578], [-4.783, 0.646, 4.58], [-4.784, 5.192, 6.406], [-1.583, 5.194, 6.434], [-7.987, 5.194, 6.435], [-4.785, 3.242, 6.406], [-11.162, 5.2, 6.469], [-7.989, 3.24, 6.434], [-1.581, 3.24, 6.433], [-11.162, 3.241, 6.464], [-6.379, 0.644, 7.312], [-3.19, 0.644, 7.312], [-6.378, 2.594, 7.307], [-3.192, 2.594, 7.306], [-9.561, 0.641, 7.396], [-0.009, 0.64, 7.396], [-9.567, 2.598, 7.38], [-12.758, 2.598, 7.378], [-6.346, 5.219, 9.15], [-6.372, 3.247, 9.131], [-3.226, 5.218, 9.15], [-3.203, 3.246, 9.129], [-9.559, 3.242, 9.238], [-0.017, 3.241, 9.235], [-9.564, 5.213, 9.26], [-0.012, 5.212, 9.26], [-4.786, 2.598, 10.068], [-4.786, 0.67, 10.072], [-7.934, 2.617, 10.115], [-1.642, 2.612, 10.113], [-7.921, 0.662, 10.133], [-1.653, 0.657, 10.139], [-11.164, 0.672, 10.154], [-11.166, 2.613, 10.189], [-4.788, 4.489, 11.791], [-7.553, 4.568, 11.998], [-2.032, 4.545, 12.004], [-11.2, 4.48, 12.155], [-4.772, 2.391, 13.392], [-0.492, 2.039, 13.778], [-9.032, 2.028, 13.782], [-6.932, 3.394, 14.687], [-11.15, 3.331, 14.791], [-2.61, 3.367, 14.732], [-4.791, 4.645, 15.809], [-9.045, 4.681, 15.845], [-0.551, 4.736, 15.868], [-6.829, 1.936, 17.205], [-11.092, 2.006, 17.179], [-2.513, 1.906, 17.13], [-8.972, 3.349, 18.236], [-0.483, 3.308, 18.236], [-4.725, 3.348, 18.165], [-6.953, 4.922, 19.261], [-11.139, 4.623, 19.356], [-2.619, 4.697, 19.244]]}}], "notes_on_the_results": {"notes": ["the search could add or remove atoms at the chemical potentials given, as if from a reservoir, and the interface energy includes what that gained; had the two crystals been their only source, with pure elements left over, the same cells would give 1.64 J/m², or less if those elements reacted in turn"]}, "run_times": ["structure search with the learned potential PET-MAD (161 atoms): 728 s on 16 vCPUs (AMD EPYC).", "r²SCAN relaxation in our DFT code (161 atoms): 654 s on 16 vCPUs (Intel Xeon).", "r²SCAN single point in our DFT code (161 atoms): 956 s on 16 vCPUs (Intel Xeon)."]}